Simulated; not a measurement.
{"material": "amorphous SiO₂/largely crystalline HfO₂ with an oxide layer of 50% Al and 50% Ra", "family": "dipole layers between amorphous silica and largely crystalline hafnia", "design": {"dopant": "Ra", "codopant": "Al", "share": 50}, "added_cations_1e14_per_cm2": {"Al": 3.63, "Ra": 3.63}, "method": "Learned potentials made this structure. NEP89 quenched the two films, and PET-MAD relaxed them, and then, with every mass set to 25 u, melted the middle of the stack at 5000 K, held it at 3200 K for 4.5 ps, cooled it to 1400 K in 9 ps and then to 100 K, and relaxed it. r²SCAN at 500 eV (PAW, Γ point, dipole correction) then relaxed it for up to 12 steps, towards 0.12 eV/Å. Atoms tagged 0 stayed where the potentials put them, and those tagged 2 moved as one body. The undoped stacks' and crystalline oxides' values were calculated beforehand in the DFT code, with the same PAW files. A threshold shift is the vacuum step of a blank, which is the same stack with a layer of HfO₂, less this stack's.", "check_against_measurements": "This method missed its check: for six elements, differences between mean shifts were 0.32 V off, where 0.25 was allowed and predicting no change gives 0.44. That supports a large change's direction, and not its size. The other quantities are unchecked. Measured with Al alone, in other stacks: +40 mV for each 10¹⁴/cm² (Suarez-Segovia et al., IEEE Electron Device Letters), and +0.12 V for 0.56 nm of its oxide (Zheng et al., IEEE Transactions on Electron Devices, 2022). No measured shift was compared for Ra.", "limits": "There is no silicon channel, gate metal or fixed charge, and the layer was put at the interface by hand. The potentials have no explicit long-range electrostatics. PET-MAD's energies favour large dipoles more than r²SCAN's do, so it probably exaggerates differences between layers. The slab's free faces can set its gap. The melt's height is fixed by an assumed volume for each oxide, which the added thickness mostly repeats.", "note": "This is one small glass. Its step scatters from glass to glass by 0.6 to 1.2 V, depending on the layer, so only the mean of many is a prediction. A state's shares are as the DFT code divides it among the atoms, and another division would give other shares.", "zero_of_the_shifts": "The blank only adds HfO₂ to HfO₂, which should shift nothing, yet its vacuum step lies 0.26 ± 0.05 V from that of the stack with no layer, for an unknown cause. So the zero of these shifts is unsure by about that much, and those from the blank were mostly more negative than the measured ones.", "threshold_shift_of_all_cells_V": {"mean": -0.494, "standard_error": 0.077, "cells": 127, "mean_from_the_stack_with_no_layer": -0.227}, "r2SCAN": {"vacuum_step_hafnia_less_silica_eV": -1.565, "slab_gap_eV": 4.207, "highest_filled_state_shares": {"O": 0.95, "Si": 0.04, "Hf": 0.0, "Al": 0.01, "Ra": 0.0}, "lowest_empty_state_shares": {"O": 0.42, "Si": 0.0, "Hf": 0.55, "Al": 0.0, "Ra": 0.04}, "threshold_shift_V": 0.462, "largest_force_left_eV_per_angstrom": 0.08, "dopants": {"Al": {"effective_coordination_number": 4.0, "oxygen_bond_angstrom": 1.784, "share_of_its_oxygens_on_Si": 0.73, "share_of_its_oxygens_on_Hf": 0.27}, "Ra": {"effective_coordination_number": 7.28, "oxygen_bond_angstrom": 2.898, "share_of_its_oxygens_on_Si": 0.23, "share_of_its_oxygens_on_Hf": 0.87}}, "Si_O_Si_bridges": 40, "oxygens_on_one_Si": 16, "O_O_bonds": 0}, "structure_from_the_learned_potentials": {"cell_angstrom": [10.5, 10.5, 29.0], "elements": "O Si O Si O O Si Si O Si O Si O O O O Si O O O O Si Si O O O Si O O O O O Si O O O O Si O O O O Si O O Si Si Si O O O Si O O Si O O O O O O Si Si O O O O O Si Si Si Si O O O O O Hf O Hf O Hf O O O O Hf O O O Hf O O O Hf Hf O O O O O Hf O O O Hf O O O O O Hf Hf Hf Hf Hf Hf O O Hf O O O O Hf Hf O Hf O O Hf O Hf O O O O Hf Hf Hf O O O O Al O Al O Ra Al O Ra O O O Ra O Ra O O Al O", "tags": "110001111000001110101000011001101010100010010100000011001001111111111100121211121111221212211211111221221222122112122122212212122222111122121211111111111111111111", "positions_angstrom": [[5.183, 9.879, 12.271], [6.602, 3.938, 10.353], [5.775, 4.204, 5.409], [0.482, 7.724, 6.052], [7.397, 4.171, 7.418], [1.224, 1.916, 11.187], [1.107, 9.185, 11.814], [2.538, 9.796, 15.609], [6.808, 3.475, 11.871], [7.151, 4.893, 5.972], [1.87, 5.605, 8.287], [2.647, 4.184, 8.298], [4.549, 8.046, 6.31], [10.038, 4.964, 7.283], [2.783, 3.705, 9.812], [6.328, 6.857, 10.96], [5.158, 6.353, 9.795], [0.224, 9.252, 5.508], [8.046, 7.58, 9.233], [6.677, 8.81, 7.423], [3.787, 9.898, 10.208], [1.114, 0.074, 5.96], [10.056, 5.0, 5.652], [2.691, 8.866, 8.213], [0.391, 0.531, 7.328], [2.518, 3.828, 12.774], [1.403, 4.378, 13.746], [0.072, 7.45, 7.627], [1.223, 1.496, 5.179], [10.349, 6.049, 9.902], [1.285, 0.2, 15.008], [8.544, 4.627, 5.148], [2.992, 8.594, 9.731], [0.797, 4.043, 5.172], [3.872, 1.617, 11.693], [3.434, 2.932, 5.463], [6.853, 9.83, 10.042], [5.918, 7.465, 6.941], [4.088, 4.281, 7.562], [10.306, 6.548, 5.17], [0.134, 5.106, 12.877], [8.363, 1.619, 7.513], [0.286, 5.98, 8.308], [7.804, 4.957, 9.938], [2.669, 10.062, 6.013], [7.758, 2.343, 12.536], [9.507, 0.617, 8.136], [7.537, 9.067, 8.768], [5.611, 6.534, 8.233], [2.092, 7.518, 6.0], [8.942, 9.605, 8.24], [4.738, 3.371, 6.366], [6.802, 2.607, 9.478], [9.721, 1.143, 9.65], [7.131, 2.637, 7.903], [1.788, 3.089, 7.425], [0.424, 3.366, 14.652], [5.706, 2.26, 7.136], [6.842, 6.506, 6.004], [8.611, 3.923, 16.142], [3.826, 7.212, 10.076], [10.294, 1.313, 11.144], [6.695, 9.962, 11.682], [8.666, 6.672, 11.78], [5.214, 4.771, 10.158], [0.531, 7.848, 12.533], [10.378, 10.284, 11.837], [1.509, 8.568, 10.368], [3.785, 0.038, 11.71], [7.931, 6.49, 10.363], [1.808, 2.898, 5.788], [3.081, 8.616, 6.648], [9.347, 0.057, 20.059], [2.068, 9.002, 23.848], [9.035, 7.715, 19.73], [5.568, 9.0, 23.844], [5.714, 5.361, 20.232], [0.123, 6.395, 19.711], [2.789, 5.692, 17.381], [3.819, 2.603, 23.41], [3.618, 2.905, 18.849], [0.469, 1.212, 19.722], [0.787, 7.852, 18.402], [5.336, 0.528, 18.331], [3.821, 4.072, 22.019], [7.32, 4.071, 22.028], [7.426, 2.01, 15.98], [2.077, 6.559, 23.793], [2.042, 5.473, 14.778], [0.318, 4.075, 22.032], [7.317, 2.598, 23.415], [7.542, 8.829, 12.449], [8.344, 9.129, 17.262], [9.067, 6.558, 23.8], [2.087, 4.126, 18.405], [9.762, 9.226, 18.561], [2.186, 2.728, 16.755], [5.754, 7.744, 14.024], [1.859, 5.329, 20.084], [2.072, 3.751, 23.84], [7.322, 1.346, 21.829], [3.973, 1.705, 17.282], [3.826, 6.601, 21.834], [0.31, 1.349, 21.834], [0.316, 3.032, 18.844], [5.571, 5.19, 22.316], [0.316, 9.321, 22.035], [7.321, 6.599, 21.838], [9.938, 6.367, 15.348], [3.816, 9.32, 22.028], [9.066, 3.75, 23.848], [9.075, 4.824, 14.425], [0.547, 1.672, 16.041], [3.819, 7.852, 23.421], [8.943, 4.133, 18.112], [0.318, 7.854, 23.428], [9.068, 5.191, 22.324], [7.947, 2.367, 17.97], [5.569, 1.307, 23.78], [7.318, 7.851, 23.424], [3.817, 1.346, 21.829], [9.04, 5.118, 20.101], [7.32, 9.318, 22.03], [5.569, 6.556, 23.794], [1.217, 6.508, 16.294], [0.316, 2.603, 23.418], [6.193, 8.235, 19.166], [5.569, 10.434, 22.311], [0.32, 6.601, 21.843], [9.066, 9.002, 23.852], [2.066, 10.438, 22.317], [5.565, 3.749, 23.841], [7.179, 6.58, 19.694], [1.959, 0.038, 20.166], [5.458, 2.638, 16.326], [3.82, 9.935, 14.679], [2.066, 1.311, 23.785], [9.066, 10.438, 22.318], [6.385, 9.493, 17.591], [2.071, 5.191, 22.318], [7.444, 5.448, 18.055], [9.064, 1.308, 23.791], [5.214, 8.362, 16.541], [7.481, 5.825, 13.883], [5.361, 9.204, 14.909], [9.276, 2.296, 11.98], [10.433, 6.413, 11.65], [0.183, 5.343, 17.848], [6.081, 2.759, 19.812], [6.939, 7.178, 12.84], [2.452, 9.86, 12.413], [3.414, 8.286, 19.287], [9.197, 1.128, 15.638], [7.23, 0.858, 12.28], [1.934, 8.298, 15.827], [9.286, 9.156, 14.483], [0.266, 0.429, 17.818], [5.115, 5.636, 15.698], [6.538, 10.488, 15.616], [2.938, 10.482, 17.034], [2.667, 2.84, 11.306], [7.752, 2.846, 14.078]]}, "structure_after_r2SCAN": {"cell_angstrom": [10.5, 10.5, 29.0], "elements": "O Si O Si O O Si Si O Si O Si O O O O Si O O O O Si Si O O O Si O O O O O Si O O O O Si O O O O Si O O Si Si Si O O O Si O O Si O O O O O O Si Si O O O O O Si Si Si Si O O O O O Hf O Hf O Hf O O O O Hf O O O Hf O O O Hf Hf O O O O O Hf O O O Hf O O O O O Hf Hf Hf Hf Hf Hf O O Hf O O O O Hf Hf O Hf O O Hf O Hf O O O O Hf Hf Hf O O O O Al O Al O Ra Al O Ra O O O Ra O Ra O O Al O", "tags": "110001111000001110101000011001101010100010010100000011001001111111111100121211121111221212211211111221221222122112122122212212122222111122121211111111111111111111", "positions_angstrom": [[5.2, 9.872, 12.245], [6.595, 3.951, 10.347], [5.775, 4.204, 5.409], [0.482, 7.724, 6.052], [7.397, 4.171, 7.418], [1.24, 1.924, 11.17], [1.104, 9.201, 11.792], [2.562, 9.827, 15.533], [6.803, 3.497, 11.865], [7.151, 4.893, 5.972], [1.87, 5.605, 8.287], [2.647, 4.184, 8.298], [4.549, 8.046, 6.31], [10.038, 4.964, 7.283], [2.8, 3.699, 9.799], [6.335, 6.863, 10.945], [5.159, 6.363, 9.797], [0.224, 9.252, 5.508], [8.049, 7.575, 9.211], [6.677, 8.81, 7.423], [3.795, 9.903, 10.191], [1.114, 0.074, 5.96], [10.056, 5.0, 5.652], [2.691, 8.866, 8.213], [0.391, 0.531, 7.328], [2.554, 3.855, 12.707], [1.446, 4.403, 13.686], [0.072, 7.45, 7.627], [1.223, 1.496, 5.179], [10.342, 6.05, 9.89], [1.338, 0.265, 14.929], [8.544, 4.627, 5.148], [2.995, 8.598, 9.729], [0.797, 4.043, 5.172], [3.894, 1.614, 11.678], [3.434, 2.932, 5.463], [6.856, 9.824, 10.037], [5.918, 7.465, 6.941], [4.088, 4.281, 7.562], [10.306, 6.548, 5.17], [0.173, 5.137, 12.834], [8.363, 1.619, 7.513], [0.286, 5.98, 8.308], [7.8, 4.96, 9.926], [2.669, 10.062, 6.013], [7.763, 2.358, 12.512], [9.507, 0.617, 8.136], [7.537, 9.067, 8.768], [5.611, 6.534, 8.233], [2.092, 7.518, 6.0], [8.942, 9.605, 8.24], [4.738, 3.371, 6.366], [6.798, 2.618, 9.474], [9.735, 1.16, 9.634], [7.131, 2.637, 7.903], [1.788, 3.089, 7.425], [0.48, 3.377, 14.574], [5.706, 2.26, 7.136], [6.842, 6.506, 6.004], [8.741, 3.903, 16.087], [3.826, 7.216, 10.079], [10.306, 1.331, 11.128], [6.717, 9.963, 11.68], [8.672, 6.681, 11.758], [5.208, 4.78, 10.157], [0.523, 7.875, 12.52], [10.385, 10.305, 11.812], [1.506, 8.572, 10.353], [3.804, 0.036, 11.696], [7.931, 6.493, 10.348], [1.808, 2.898, 5.788], [3.081, 8.616, 6.648], [9.462, 0.084, 20.016], [2.182, 9.055, 23.771], [9.142, 7.754, 19.688], [5.682, 9.053, 23.767], [5.821, 5.425, 20.168], [0.223, 6.428, 19.625], [2.87, 5.732, 17.312], [3.933, 2.656, 23.333], [3.65, 2.908, 18.799], [0.574, 1.249, 19.646], [0.863, 7.881, 18.313], [5.38, 0.516, 18.285], [3.935, 4.125, 21.942], [7.434, 4.124, 21.951], [7.495, 2.033, 15.955], [2.191, 6.612, 23.715], [2.094, 5.484, 14.721], [0.432, 4.128, 21.954], [7.432, 2.651, 23.337], [7.578, 8.848, 12.447], [8.432, 9.148, 17.227], [9.182, 6.611, 23.722], [2.165, 4.159, 18.334], [9.848, 9.263, 18.51], [2.238, 2.743, 16.699], [5.76, 7.735, 13.97], [1.959, 5.372, 20.015], [2.186, 3.804, 23.763], [7.436, 1.399, 21.751], [4.021, 1.699, 17.24], [3.941, 6.654, 21.756], [0.425, 1.402, 21.756], [0.39, 3.078, 18.805], [5.685, 5.243, 22.239], [0.43, 9.374, 21.957], [7.435, 6.652, 21.76], [9.992, 6.378, 15.32], [3.931, 9.374, 21.95], [9.18, 3.803, 23.771], [9.135, 4.86, 14.386], [0.59, 1.714, 15.969], [3.934, 7.905, 23.343], [9.018, 4.154, 18.052], [0.432, 7.907, 23.35], [9.182, 5.244, 22.246], [8.01, 2.401, 17.935], [5.684, 1.36, 23.703], [7.432, 7.904, 23.347], [3.931, 1.399, 21.751], [9.143, 5.164, 20.03], [7.434, 9.371, 21.952], [5.684, 6.61, 23.716], [1.292, 6.541, 16.235], [0.431, 2.656, 23.341], [6.291, 8.253, 19.098], [5.683, 10.487, 22.234], [0.434, 6.654, 21.765], [9.18, 9.055, 23.775], [2.181, 10.491, 22.24], [5.68, 3.802, 23.763], [7.287, 6.614, 19.613], [2.06, 0.081, 20.099], [5.51, 2.636, 16.306], [3.862, 9.927, 14.62], [2.181, 1.364, 23.707], [9.181, 10.491, 22.24], [6.454, 9.507, 17.52], [2.185, 5.244, 22.241], [7.537, 5.483, 17.976], [9.178, 1.361, 23.714], [5.252, 8.373, 16.508], [7.527, 5.835, 13.867], [5.4, 9.19, 14.868], [9.281, 2.318, 11.948], [10.437, 6.446, 11.63], [0.271, 5.368, 17.775], [6.101, 2.804, 19.76], [6.982, 7.199, 12.834], [2.46, 9.865, 12.382], [3.525, 8.29, 19.171], [9.245, 1.13, 15.601], [7.221, 0.888, 12.222], [1.894, 8.352, 15.709], [9.356, 9.177, 14.515], [0.326, 0.473, 17.758], [5.19, 5.625, 15.617], [6.597, 10.475, 15.559], [2.974, 10.482, 16.967], [2.69, 2.829, 11.284], [7.777, 2.849, 14.051]]}, "run_times": ["melt and quench of 2 cells with the learned potential PET-MAD, 64 runs (162 atoms): 1,942 to 4,843 s each on 4 vCPUs (AMD EPYC, Intel Xeon).", "r²SCAN relaxation, 128 runs (162 atoms): 213 to 3,487 s each on 16 vCPUs (AMD EPYC, Intel Xeon).", "HSE06 single point, 4 runs (162 atoms): 489 to 642 s each on 16 vCPUs (AMD EPYC)."]}